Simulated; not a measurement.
{"material": "amorphous Ge₃₄As₃₀Te₂₂Se₁₄", "family": "selector and phase-change alloys", "design": {"base": "Ge", "second": "Se", "second_percent": 14, "third": "Te", "third_percent": 22, "fourth": "As", "fourth_percent": 30}, "nominal_atomic_percent": {"As": 30.0, "Ge": 34.0, "Se": 14.0, "Te": 22.0}, "method": "One cell of this glass, which learned potentials quenched from the melt and DFT then relaxed. One cell's values scatter about the glass's. The melts were cooled under a load, which was chosen to bring six trial glasses near their measured densities. So fast a quench leaves more disorder than a real glass has, and the composition may really crystallise or unmix. The cells were relaxed in r²SCAN+rVV10 at one k-point, without spin, first by VASP and then more tightly by our DFT code, which moved this cell's atoms by up to 0.04 Å. The density, the neighbours, the spectrum and HSE06's levels are our DFT code's, of the cells as it left them. The moduli, the formation energy and any dielectric constant are VASP's, of the cells as VASP had left them. A cell counts as relaxed if no force is over 0.15 eV/Å. A learned potential proposes how the ions follow a strain or a field, and directions in which it slides are pinned. That can leave one cell's modulus a fifth too high. The moduli are Voigt's averages, an upper bound. Neighbours are counted within 0.4 Å of the sum of their covalent radii but not across four-membered rings, and their means are over the atoms. The mean bond length averages each kind of bond's median. The formation energy is from the elements' crystals and molecules, whose runs had their own cutoff and k-meshes, with no correction. The electrons' responses are plain r²SCAN's. The spectrum is our DFT code's, of independent electrons on a 2×2×2 mesh, with the empty bands raised by HSE06's shift. Tauc's line is fitted where α is 100,000 to 400,000 per cm. The index is at 1550 nm, from that spectrum alone. The index leaves out the defects' absorption, below the Tauc gap or under 0.25 eV in r²SCAN. A nearly gapless cell's index can be a fifth from the others'. In plain r²SCAN this cell's gap is 0.27 eV at Γ, but it has none on the spectrum's mesh, so a gap at Γ overstates its band gap.", "check_against_measurements": {"summary": "Against measurements on chalcogenide films and glasses, this method's mean error, and its root-mean-square error in a change, were: density 3% low and 4% (32 cases, and 1 with no value); Young's modulus 14% low and 20% (32 cases); index 7% high and 11% (18 cases); dielectric constant κ 4% high and 24% (8 cases, and 2 with no value); Tauc gap 22% low and 29% (27 cases). Over amorphous materials of all sorts, they were 1% high and 2% for 50 bond lengths, and 1% high and 13% for 53 coordination numbers. Between like materials the Tauc gap did no better than predicting no change. There were too few cases to judge dielectric constant κ. No formation energy or thermal conductivity was compared. The check didn't have our DFT code's relaxation, spectra and levels, so the errors with those are untested.", "properties": {"density": {"bar": "met", "least_change_taken_as_resolved": "10%"}, "Young's modulus": {"bar": "missed, with an error in a change of 20%, against a bar of 13% and 44% for predicting no change", "least_change_taken_as_resolved": "22%"}, "refractive index": {"bar": "missed, with an error in a change of 11%, against a bar of 3.5% and 22% for predicting no change", "least_change_taken_as_resolved": "13%"}, "mean bond length": {"bar": "missed, with an error in a change of 2.7% among films, against a bar of 2% and 22% for predicting no change", "least_change_taken_as_resolved": "4%"}, "mean coordination number": {"bar": "missed, with an error in a change of 13% (15% among films), against a bar of 10% and 69% for predicting no change", "least_change_taken_as_resolved": "17%"}}, "failed": {"Tauc gap, between like materials": "an error in a change of 29%, against a bar of 9% and 24% for predicting no change"}}, "atoms_in_the_cell": {"As": 30, "Ge": 34, "Se": 14, "Te": 22}, "density_g_per_cm3": 5.171, "youngs_modulus_gpa": null, "mean_coordination": 3.02, "mean_bond_length_angstrom": 2.525, "formation_energy_ev_per_atom": 0.02, "refractive_index": 4.456, "tauc_gap_ev": 0.377, "bulk_modulus_gpa": null, "shear_modulus_gpa": null, "hse06_gap_between_levels_at_gamma_ev": 0.353, "failures": ["It gave no response to a field. As VASP had left it, its gap in r²SCAN is under 0.25 eV, which is too narrow for a finite field."], "structure_from_the_learned_potential": {"cubic_cell_side_angstrom": 14.062, "positions_angstrom": {"As": [[4.611, 7.027, 8.471], [10.589, 5.616, 3.273], [0.326, 9.144, 10.525], [7.875, 0.347, 5.542], [6.49, 8.984, 1.053], [1.168, 4.036, 7.422], [5.269, 12.384, 10.54], [2.005, 2.26, 11.187], [7.735, 6.838, 12.212], [0.095, 12.824, 9.159], [8.642, 11.925, 2.261], [7.013, 13.287, 7.622], [3.339, 10.227, 0.652], [5.466, 6.91, 1.876], [4.957, 10.331, 2.455], [4.974, 6.077, 13.675], [5.906, 9.118, 8.747], [3.94, 10.639, 8.603], [12.301, 1.157, 10.974], [13.704, 7.924, 1.931], [13.195, 0.981, 8.651], [3.03, 12.691, 11.486], [13.609, 13.163, 11.586], [0.501, 8.278, 8.245], [5.574, 1.115, 10.944], [1.32, 11.0, 2.035], [7.224, 5.105, 10.52], [11.763, 10.963, 1.132], [13.826, 9.843, 0.363], [5.732, 3.744, 14.037]], "Ge": [[9.197, 12.474, 4.629], [8.017, 1.033, 11.07], [3.521, 12.507, 13.874], [13.746, 3.274, 5.592], [5.554, 3.607, 11.571], [13.838, 3.595, 0.257], [13.785, 2.985, 11.836], [12.104, 10.212, 10.249], [9.768, 6.495, 5.45], [12.912, 2.299, 2.209], [2.123, 4.788, 3.023], [7.889, 5.009, 0.027], [3.264, 2.843, 6.102], [12.64, 7.339, 12.233], [8.535, 8.618, 4.835], [10.928, 3.174, 3.569], [2.873, 8.606, 7.645], [12.809, 11.554, 3.378], [5.803, 6.508, 6.385], [2.423, 5.916, 13.436], [10.998, 5.635, 9.418], [13.781, 10.092, 6.679], [6.404, 3.336, 4.937], [5.421, 0.986, 8.471], [10.221, 7.066, 11.384], [6.21, 12.435, 2.205], [8.437, 9.48, 2.488], [1.316, 2.046, 8.822], [8.895, 3.352, 11.002], [9.873, 1.419, 0.34], [2.702, 11.039, 4.46], [5.879, 13.735, 4.256], [2.611, 10.37, 10.696], [5.99, 8.723, 11.182]], "Se": [[5.468, 13.767, 0.355], [11.445, 13.219, 4.568], [11.426, 2.638, 5.846], [6.171, 8.393, 5.01], [2.125, 3.663, 0.646], [8.652, 13.962, 13.072], [11.604, 11.856, 11.864], [9.98, 9.102, 10.157], [4.516, 5.063, 4.924], [10.407, 3.319, 9.189], [1.005, 11.954, 5.989], [5.399, 3.159, 7.465], [9.952, 3.627, 13.252], [3.622, 8.464, 11.78]], "Te": [[8.059, 5.302, 6.98], [12.029, 11.641, 8.036], [12.455, 9.222, 4.622], [2.619, 8.44, 5.103], [4.853, 11.983, 5.864], [2.984, 0.251, 7.748], [13.504, 5.345, 10.514], [6.671, 11.015, 12.232], [8.805, 1.841, 2.678], [2.258, 7.315, 1.878], [1.488, 13.458, 1.164], [11.763, 6.708, 7.122], [9.157, 13.825, 9.149], [10.437, 8.67, 1.054], [4.579, 1.766, 3.565], [12.595, 5.898, 0.431], [0.678, 1.501, 3.903], [13.712, 5.386, 4.042], [3.227, 4.54, 10.761], [12.216, 0.328, 0.619], [9.018, 10.588, 6.457], [7.859, 5.597, 2.668]]}}, "structure_relaxed_by_dft": {"cubic_cell_side_angstrom": 14.046, "positions_angstrom": {"As": [[4.623, 7.097, 8.54], [10.617, 5.614, 3.301], [0.189, 9.224, 10.471], [7.889, 0.331, 5.582], [6.471, 8.976, 1.051], [1.144, 4.056, 7.476], [5.21, 12.421, 10.563], [2.112, 2.24, 11.17], [7.934, 6.883, 12.265], [0.1, 12.778, 9.172], [8.629, 11.925, 2.243], [6.961, 13.201, 7.598], [3.364, 10.242, 0.588], [5.456, 6.885, 1.753], [4.931, 10.354, 2.433], [4.916, 6.139, 13.539], [5.823, 9.246, 8.905], [3.851, 10.692, 8.561], [12.325, 1.182, 10.979], [13.649, 7.773, 1.929], [13.221, 0.971, 8.66], [2.933, 12.742, 11.449], [13.488, 13.09, 11.6], [0.5, 8.227, 8.262], [5.569, 1.097, 10.932], [1.33, 10.826, 1.994], [7.33, 5.198, 10.534], [11.736, 10.793, 1.023], [13.776, 9.618, 0.278], [5.751, 3.872, 13.968]], "Ge": [[9.198, 12.473, 4.607], [8.006, 1.022, 11.069], [3.465, 12.529, 13.849], [13.813, 3.234, 5.608], [5.618, 3.648, 11.504], [13.853, 3.552, 0.286], [13.859, 2.922, 11.868], [11.938, 10.232, 10.143], [9.811, 6.516, 5.479], [12.903, 2.259, 2.224], [2.266, 4.766, 3.059], [7.946, 5.091, 0.026], [3.294, 2.96, 6.116], [12.864, 7.321, 12.256], [8.597, 8.623, 4.815], [10.942, 3.186, 3.569], [2.871, 8.626, 7.658], [12.762, 11.425, 3.289], [5.863, 6.604, 6.473], [2.362, 5.916, 13.356], [11.062, 5.562, 9.441], [13.78, 9.99, 6.619], [6.438, 3.41, 5.006], [5.428, 0.973, 8.458], [10.383, 7.047, 11.423], [6.199, 12.444, 2.189], [8.424, 9.458, 2.46], [1.373, 2.041, 8.83], [8.899, 3.342, 10.995], [9.81, 1.434, 0.355], [2.708, 10.984, 4.377], [5.914, 13.766, 4.223], [2.472, 10.42, 10.614], [5.742, 8.669, 11.332]], "Se": [[5.311, 13.877, 0.464], [11.462, 13.152, 4.463], [11.468, 2.663, 5.844], [6.214, 8.439, 5.03], [2.152, 3.671, 0.649], [8.607, 13.934, 13.086], [11.393, 11.894, 11.733], [9.907, 8.979, 10.068], [4.59, 5.144, 5.006], [10.421, 3.248, 9.182], [1.016, 11.864, 5.946], [5.435, 3.181, 7.502], [9.941, 3.636, 13.228], [3.269, 8.426, 11.656]], "Te": [[8.1, 5.395, 7.062], [12.075, 11.658, 7.919], [12.445, 9.106, 4.564], [2.638, 8.407, 5.104], [4.814, 12.018, 5.78], [3.007, 0.267, 7.679], [13.57, 5.249, 10.525], [6.363, 11.013, 12.428], [8.764, 1.908, 2.697], [2.201, 7.289, 1.864], [1.367, 13.3, 1.192], [11.811, 6.704, 7.152], [9.034, 13.554, 9.259], [10.261, 8.61, 0.851], [4.628, 1.864, 3.601], [12.503, 5.794, 0.423], [0.735, 1.468, 3.873], [13.918, 5.398, 4.151], [3.245, 4.586, 10.741], [12.142, 0.335, 0.603], [9.067, 10.606, 6.45], [7.973, 5.692, 2.644]]}}, "structure_as_vasp_had_left_it": {"cubic_cell_side_angstrom": 14.054, "positions_angstrom": {"As": [[4.63, 7.105, 8.555], [10.615, 5.619, 3.3], [0.178, 9.236, 10.48], [7.896, 0.332, 5.591], [6.47, 8.982, 1.049], [1.14, 4.06, 7.483], [5.211, 12.423, 10.575], [2.118, 2.24, 11.177], [7.948, 6.892, 12.273], [0.108, 12.78, 9.178], [8.639, 11.933, 2.243], [6.962, 13.195, 7.599], [3.366, 10.254, 0.583], [5.451, 6.89, 1.753], [4.931, 10.363, 2.434], [4.929, 6.147, 13.538], [5.821, 9.266, 8.913], [3.838, 10.706, 8.563], [12.332, 1.179, 10.984], [13.661, 7.783, 1.936], [13.23, 0.965, 8.662], [2.93, 12.758, 11.458], [13.5, 13.093, 11.608], [0.494, 8.227, 8.277], [5.568, 1.07, 10.941], [1.332, 10.837, 1.995], [7.348, 5.204, 10.542], [11.739, 10.794, 1.022], [13.782, 9.621, 0.273], [5.752, 3.874, 13.969]], "Ge": [[9.206, 12.483, 4.611], [8.009, 1.009, 11.074], [3.467, 12.547, 13.86], [13.818, 3.239, 5.61], [5.624, 3.644, 11.498], [13.861, 3.556, 0.283], [13.869, 2.924, 11.871], [11.937, 10.247, 10.139], [9.817, 6.52, 5.486], [12.913, 2.256, 2.222], [2.276, 4.772, 3.059], [7.952, 5.093, 0.027], [3.303, 2.958, 6.128], [12.913, 7.336, 12.268], [8.601, 8.628, 4.82], [10.949, 3.187, 3.565], [2.867, 8.628, 7.671], [12.775, 11.438, 3.295], [5.865, 6.615, 6.482], [2.368, 5.933, 13.347], [11.073, 5.565, 9.454], [13.787, 9.99, 6.619], [6.452, 3.419, 5.014], [5.433, 0.965, 8.462], [10.407, 7.065, 11.441], [6.206, 12.456, 2.192], [8.428, 9.462, 2.46], [1.376, 2.039, 8.835], [8.907, 3.336, 11.002], [9.817, 1.424, 0.356], [2.705, 10.985, 4.375], [5.918, 13.78, 4.227], [2.47, 10.43, 10.626], [5.746, 8.669, 11.34]], "Se": [[5.312, 13.897, 0.47], [11.47, 13.17, 4.467], [11.471, 2.67, 5.845], [6.213, 8.457, 5.042], [2.154, 3.678, 0.643], [8.605, 13.931, 13.099], [11.396, 11.906, 11.738], [9.912, 8.984, 10.064], [4.596, 5.151, 5.014], [10.435, 3.244, 9.188], [1.003, 11.875, 5.933], [5.448, 3.182, 7.518], [9.954, 3.624, 13.237], [3.262, 8.425, 11.657]], "Te": [[8.103, 5.4, 7.074], [12.082, 11.673, 7.914], [12.439, 9.111, 4.562], [2.626, 8.406, 5.112], [4.815, 12.025, 5.781], [3.008, 0.267, 7.667], [13.591, 5.254, 10.519], [6.356, 11.016, 12.453], [8.765, 1.905, 2.698], [2.214, 7.303, 1.863], [1.369, 13.318, 1.2], [11.823, 6.705, 7.157], [9.029, 13.522, 9.277], [10.253, 8.614, 0.831], [4.627, 1.873, 3.61], [12.508, 5.798, 0.427], [0.735, 1.466, 3.88], [13.929, 5.406, 4.151], [3.243, 4.594, 10.742], [12.154, 0.323, 0.601], [9.079, 10.614, 6.457], [7.963, 5.684, 2.659]]}}, "notes_on_the_results": {"why_null": "Values of youngs_modulus_gpa, bulk_modulus_gpa and shear_modulus_gpa that aren't known to be sound are left out."}, "run_times": ["melt and quench on a learned NEP in LAMMPS, and an anneal on PET-MAD-S 1.6, 6 runs (100 atoms): 1,111 to 1,426 s each on 4 vCPUs (AMD EPYC).", "r²SCAN+rVV10 relaxation in our DFT code, 6 runs (100 atoms): 69 to 108 s each on 8 vCPUs (AMD EPYC).", "r²SCAN optical spectrum and HSE06 levels in our DFT code, 6 runs (100 atoms): 113 to 474 s each on 16 vCPUs (AMD EPYC, Intel Xeon)."]}